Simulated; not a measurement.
{"series": "X–H + H on an anion → bare X + H₂, in a cell of charge +1 (X is the site's own atom), at the dangling bond that H116 leaves in a stack of HfO₂/SiO₂ on Si(001), and in stacks of the same bonding, by the channel's share of Ge", "what_changes": "the channel's share of Ge", "about": "These values are gathered from the members' own records, and the series may have further members that aren't given here. A pair of members is compared in the methods that have both. The methods disagree on it if two put it in opposite orders, each by more than any stated margin, and it's otherwise too close to tell if one is within that margin. Signs are counted likewise. A percentage is null where the mean size is within the margin. Agreement between methods doesn't show that they're right.", "quantities": [{"quantity": "the barrier from the start, in eV", "methods_and_checks": [{"for": ["25%: a dangling bond on Si, backed by two Ge and one Si, with Si₀.₇₅Ge₀.₂₅"], "about": "Plane-wave PAW DFT, with waves that fade out about a cutoff of 510 eV and end at 561, the one k-point (¼, ¼, ¼) and 0.01 eV of Gaussian smearing. A learned potential proposed each route, and r²SCAN and HSE06 each relaxed its ends and its elastic band, unless a member's note says otherwise. The other hybrids are single points on HSE06's path, and the other functionals on r²SCAN's. Each member has its own lowest route, so the partner atoms can differ, as well as what the series changes. A route has a start and an end. Each is this route's own local minimum, with the reactants or the products side by side, and their lowest form can lie well under it. A site alone was relaxed once from the clean stack's structure, with no search for lower forms. Against 10 measured activation energies of H₂'s reaction with dangling bonds and of the H's loss, with zero-point terms, HSE06 was 0.35 eV off on average (16% of their size). That missed our marks, but beat predicting no change between like cases. The others' mean misses were: HISS 0.36 eV (17%), r²SCAN 0.39 eV (18%). At the Si and Ge of a channel, its barriers counted from H₂ in the gas were on average 0.33 eV too low (21%), and its energies to free an H atom 0.48 eV too high (18%). Some of the measured barriers count from H₂ dissolved in the oxide, which could move that first error by 0.1 eV (6%) either way. Those are all in Si, SiGe, SiC or SiO₂, and no other material's, passivant's or step's energy was checked. For HfO₂/SiO₂ on Si₀.₇₅Ge₀.₂₅(001), the HSE06 barrier for holes from amorphous HfO₂ into amorphous SiO₂, as a mean over its interfaces, is 0.54 eV (53%) under the median of 2 laboratories' measurements. "}, {"for": ["50%: a dangling bond on Si, backed by two Si and one Ge, with Si₀.₅Ge₀.₅"], "about": "Plane-wave PAW DFT, with waves that fade out about a cutoff of 510 eV and end at 561, the one k-point (¼, ¼, ¼) and 0.01 eV of Gaussian smearing. A learned potential proposed each route, and r²SCAN and HSE06 each relaxed its ends and its elastic band, unless a member's note says otherwise. The other hybrids are single points on HSE06's path, and the other functionals on r²SCAN's. Each member has its own lowest route, so the partner atoms can differ, as well as what the series changes. A route has a start and an end. Each is this route's own local minimum, with the reactants or the products side by side, and their lowest form can lie well under it. A site alone was relaxed once from the clean stack's structure, with no search for lower forms. Against 10 measured activation energies of H₂'s reaction with dangling bonds and of the H's loss, with zero-point terms, HSE06 was 0.35 eV off on average (16% of their size). That missed our marks, but beat predicting no change between like cases. The others' mean misses were: HISS 0.36 eV (17%), r²SCAN 0.39 eV (18%). At the Si and Ge of a channel, its barriers counted from H₂ in the gas were on average 0.33 eV too low (21%), and its energies to free an H atom 0.48 eV too high (18%). Some of the measured barriers count from H₂ dissolved in the oxide, which could move that first error by 0.1 eV (6%) either way. Those are all in Si, SiGe, SiC or SiO₂, and no other material's, passivant's or step's energy was checked. For HfO₂/SiO₂ on Si₀.₅Ge₀.₅(001), the HSE06 barrier for holes from amorphous HfO₂ into amorphous SiO₂, as a mean over its interfaces, is 0.54 eV (53%) under the median of 2 laboratories' measurements. For HfO₂/SiO₂ on Si₀.₅Ge₀.₅(001), the HSE06 barrier for electrons from Si₀.₅Ge₀.₅ into amorphous SiO₂, as a mean over its interfaces, is 0.75 eV (24%) under one laboratory's measurement. "}], "members": [{"member": "25%: a dangling bond on Si, backed by two Ge and one Si, with Si₀.₇₅Ge₀.₂₅", "note": "In HSE06 the program warned that an end may lie above its minimum, which would make the barrier from it too low. In HSE06 the path dips at least 0.07 eV under its end on that side of the top, so the barrier from that dip is higher.", "HSE06": 0.47, "HISS": 0.57, "r²SCAN": 0.41}, {"member": "50%: a dangling bond on Si, backed by two Si and one Ge, with Si₀.₅Ge₀.₅", "note": "In r²SCAN another route's start, with the reactants placed otherwise, lies 0.29 eV under this one's, so the barrier from there is that much higher.", "HSE06": 1.21, "HISS": 1.36, "r²SCAN": 1.09}], "agreement": {"margin": 0.05, "all methods": {"on_each_member's_sign": {"agree": 2, "disagree": 0}, "on_each_pair's_order": {"agree": 1, "disagree": 0}}, "HISS against HSE06": {"on_each_member's_sign": {"agree": 2, "disagree": 0}, "on_each_pair's_order": {"agree": 1, "disagree": 0}, "mean_difference": 0.125, "mean_absolute_difference_as_percent_of_the_mean_size": 14.9, "mean_absolute_difference_in_changes_between_members_as_percent_of_their_mean_size": 6.8}, "r²SCAN against HSE06": {"on_each_member's_sign": {"agree": 2, "disagree": 0}, "on_each_pair's_order": {"agree": 1, "disagree": 0}, "mean_difference": -0.09, "mean_absolute_difference_as_percent_of_the_mean_size": 10.7, "mean_absolute_difference_in_changes_between_members_as_percent_of_their_mean_size": 8.1}}}, {"quantity": "the reverse barrier, in eV", "methods_and_checks": [{"for": ["25%: a dangling bond on Si, backed by two Ge and one Si, with Si₀.₇₅Ge₀.₂₅"], "about": "Plane-wave PAW DFT, with waves that fade out about a cutoff of 510 eV and end at 561, the one k-point (¼, ¼, ¼) and 0.01 eV of Gaussian smearing. A learned potential proposed each route, and r²SCAN and HSE06 each relaxed its ends and its elastic band, unless a member's note says otherwise. The other hybrids are single points on HSE06's path, and the other functionals on r²SCAN's. Each member has its own lowest route, so the partner atoms can differ, as well as what the series changes. A route has a start and an end. Each is this route's own local minimum, with the reactants or the products side by side, and their lowest form can lie well under it. A site alone was relaxed once from the clean stack's structure, with no search for lower forms. Against 10 measured activation energies of H₂'s reaction with dangling bonds and of the H's loss, with zero-point terms, HSE06 was 0.35 eV off on average (16% of their size). That missed our marks, but beat predicting no change between like cases. The others' mean misses were: HISS 0.36 eV (17%), r²SCAN 0.39 eV (18%). At the Si and Ge of a channel, its barriers counted from H₂ in the gas were on average 0.33 eV too low (21%), and its energies to free an H atom 0.48 eV too high (18%). Some of the measured barriers count from H₂ dissolved in the oxide, which could move that first error by 0.1 eV (6%) either way. Those are all in Si, SiGe, SiC or SiO₂, and no other material's, passivant's or step's energy was checked. For HfO₂/SiO₂ on Si₀.₇₅Ge₀.₂₅(001), the HSE06 barrier for holes from amorphous HfO₂ into amorphous SiO₂, as a mean over its interfaces, is 0.54 eV (53%) under the median of 2 laboratories' measurements. "}, {"for": ["50%: a dangling bond on Si, backed by two Si and one Ge, with Si₀.₅Ge₀.₅"], "about": "Plane-wave PAW DFT, with waves that fade out about a cutoff of 510 eV and end at 561, the one k-point (¼, ¼, ¼) and 0.01 eV of Gaussian smearing. A learned potential proposed each route, and r²SCAN and HSE06 each relaxed its ends and its elastic band, unless a member's note says otherwise. The other hybrids are single points on HSE06's path, and the other functionals on r²SCAN's. Each member has its own lowest route, so the partner atoms can differ, as well as what the series changes. A route has a start and an end. Each is this route's own local minimum, with the reactants or the products side by side, and their lowest form can lie well under it. A site alone was relaxed once from the clean stack's structure, with no search for lower forms. Against 10 measured activation energies of H₂'s reaction with dangling bonds and of the H's loss, with zero-point terms, HSE06 was 0.35 eV off on average (16% of their size). That missed our marks, but beat predicting no change between like cases. The others' mean misses were: HISS 0.36 eV (17%), r²SCAN 0.39 eV (18%). At the Si and Ge of a channel, its barriers counted from H₂ in the gas were on average 0.33 eV too low (21%), and its energies to free an H atom 0.48 eV too high (18%). Some of the measured barriers count from H₂ dissolved in the oxide, which could move that first error by 0.1 eV (6%) either way. Those are all in Si, SiGe, SiC or SiO₂, and no other material's, passivant's or step's energy was checked. For HfO₂/SiO₂ on Si₀.₅Ge₀.₅(001), the HSE06 barrier for holes from amorphous HfO₂ into amorphous SiO₂, as a mean over its interfaces, is 0.54 eV (53%) under the median of 2 laboratories' measurements. For HfO₂/SiO₂ on Si₀.₅Ge₀.₅(001), the HSE06 barrier for electrons from Si₀.₅Ge₀.₅ into amorphous SiO₂, as a mean over its interfaces, is 0.75 eV (24%) under one laboratory's measurement. "}], "members": [{"member": "25%: a dangling bond on Si, backed by two Ge and one Si, with Si₀.₇₅Ge₀.₂₅", "note": "In HSE06 the program warned that an end may lie above its minimum, which would make the barrier from it too low. In HSE06 the path dips at least 0.07 eV under its end on that side of the top, so the barrier from that dip is higher.", "HSE06": 0.5, "HISS": 0.51}, {"member": "50%: a dangling bond on Si, backed by two Si and one Ge, with Si₀.₅Ge₀.₅", "note": "In r²SCAN another route's start, with the reactants placed otherwise, lies 0.29 eV under this one's, so the barrier from there is that much higher.", "HSE06": 0.34, "HISS": 0.33}], "agreement": {"margin": 0.05, "HISS against HSE06": {"on_each_member's_sign": {"agree": 2, "disagree": 0}, "on_each_pair's_order": {"agree": 1, "disagree": 0}, "mean_difference": 0.0, "mean_absolute_difference_as_percent_of_the_mean_size": 2.4, "mean_absolute_difference_in_changes_between_members_as_percent_of_their_mean_size": 12.5}}}, {"quantity": "the reaction energy, in eV", "methods_and_checks": [{"for": ["25%: a dangling bond on Si, backed by two Ge and one Si, with Si₀.₇₅Ge₀.₂₅"], "about": "Plane-wave PAW DFT, with waves that fade out about a cutoff of 510 eV and end at 561, the one k-point (¼, ¼, ¼) and 0.01 eV of Gaussian smearing. A learned potential proposed each route, and r²SCAN and HSE06 each relaxed its ends and its elastic band, unless a member's note says otherwise. The other hybrids are single points on HSE06's path, and the other functionals on r²SCAN's. Each member has its own lowest route, so the partner atoms can differ, as well as what the series changes. A route has a start and an end. Each is this route's own local minimum, with the reactants or the products side by side, and their lowest form can lie well under it. A site alone was relaxed once from the clean stack's structure, with no search for lower forms. Against 10 measured activation energies of H₂'s reaction with dangling bonds and of the H's loss, with zero-point terms, HSE06 was 0.35 eV off on average (16% of their size). That missed our marks, but beat predicting no change between like cases. The others' mean misses were: HISS 0.36 eV (17%), r²SCAN 0.39 eV (18%). At the Si and Ge of a channel, its barriers counted from H₂ in the gas were on average 0.33 eV too low (21%), and its energies to free an H atom 0.48 eV too high (18%). Some of the measured barriers count from H₂ dissolved in the oxide, which could move that first error by 0.1 eV (6%) either way. Those are all in Si, SiGe, SiC or SiO₂, and no other material's, passivant's or step's energy was checked. For HfO₂/SiO₂ on Si₀.₇₅Ge₀.₂₅(001), the HSE06 barrier for holes from amorphous HfO₂ into amorphous SiO₂, as a mean over its interfaces, is 0.54 eV (53%) under the median of 2 laboratories' measurements. "}, {"for": ["50%: a dangling bond on Si, backed by two Si and one Ge, with Si₀.₅Ge₀.₅"], "about": "Plane-wave PAW DFT, with waves that fade out about a cutoff of 510 eV and end at 561, the one k-point (¼, ¼, ¼) and 0.01 eV of Gaussian smearing. A learned potential proposed each route, and r²SCAN and HSE06 each relaxed its ends and its elastic band, unless a member's note says otherwise. The other hybrids are single points on HSE06's path, and the other functionals on r²SCAN's. Each member has its own lowest route, so the partner atoms can differ, as well as what the series changes. A route has a start and an end. Each is this route's own local minimum, with the reactants or the products side by side, and their lowest form can lie well under it. A site alone was relaxed once from the clean stack's structure, with no search for lower forms. Against 10 measured activation energies of H₂'s reaction with dangling bonds and of the H's loss, with zero-point terms, HSE06 was 0.35 eV off on average (16% of their size). That missed our marks, but beat predicting no change between like cases. The others' mean misses were: HISS 0.36 eV (17%), r²SCAN 0.39 eV (18%). At the Si and Ge of a channel, its barriers counted from H₂ in the gas were on average 0.33 eV too low (21%), and its energies to free an H atom 0.48 eV too high (18%). Some of the measured barriers count from H₂ dissolved in the oxide, which could move that first error by 0.1 eV (6%) either way. Those are all in Si, SiGe, SiC or SiO₂, and no other material's, passivant's or step's energy was checked. For HfO₂/SiO₂ on Si₀.₅Ge₀.₅(001), the HSE06 barrier for holes from amorphous HfO₂ into amorphous SiO₂, as a mean over its interfaces, is 0.54 eV (53%) under the median of 2 laboratories' measurements. For HfO₂/SiO₂ on Si₀.₅Ge₀.₅(001), the HSE06 barrier for electrons from Si₀.₅Ge₀.₅ into amorphous SiO₂, as a mean over its interfaces, is 0.75 eV (24%) under one laboratory's measurement. "}], "members": [{"member": "25%: a dangling bond on Si, backed by two Ge and one Si, with Si₀.₇₅Ge₀.₂₅", "note": "In HSE06 the program warned that an end may lie above its minimum, which would make the barrier from it too low. In HSE06 the path dips at least 0.07 eV under its end on that side of the top, so the barrier from that dip is higher.", "HSE06": -0.03, "HISS": 0.06}, {"member": "50%: a dangling bond on Si, backed by two Si and one Ge, with Si₀.₅Ge₀.₅", "note": "In r²SCAN another route's start, with the reactants placed otherwise, lies 0.29 eV under this one's, so the barrier from there is that much higher.", "HSE06": 0.86, "HISS": 1.03}], "agreement": {"margin": 0.05, "HISS against HSE06": {"on_each_member's_sign": {"agree": 1, "disagree": 0, "too_close_to_tell": 1}, "on_each_pair's_order": {"agree": 1, "disagree": 0}, "mean_difference": 0.13, "mean_absolute_difference_as_percent_of_the_mean_size": 29.2, "mean_absolute_difference_in_changes_between_members_as_percent_of_their_mean_size": 9.0}}}]}